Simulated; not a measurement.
{"formula": "Ti3MnRh2Al3", "space_group": "P-62m", "property": "optical response and colour of a metal", "method": {"name": "r²SCAN", "program": "dft", "known_error": "In our tests on 21 metals, its reflectance near 633 nm missed the measured one by 4 percentage points in the median, but by 19 to 28 in copper, TiN and AuAl₂, and in an earlier test by 38 in VN."}, "notes": ["The spectrum is that of independent particles, without local fields or spin–orbit coupling. The free electrons' damping isn't calculated, but taken as 0.1 eV. The transitions between bands are smeared by 0.1 eV, and their lifetimes, which would smooth peaks and dips, are left out.", "A reflectance is a flat surface's at normal incidence, and the colour is that of its mirror reflection in daylight. They and ε are means over polarisations. The film is free-standing and has that mean ε, and the sunlight is AM1.5G. The sphere is far smaller than the wavelength, and a value for a range is a mean over photon energy.", "The lowest plasmon is taken as the first energy at which ε₁ rises through zero with an ε₂ under 2, or under 5 if that zero is sharp. The strongest peak of energy loss can lie far higher. Over 8 eV ε₁ often grazes zero, so the plasmon can be many eV wide, and another zero could have counted. Its energy hasn't been tested against measurement."], "values": {"unscreened_plasma_energy_of_free_electrons_eV": 2.64, "least_unscreened_plasma_energy_over_polarisations_eV": 2.39, "polarisation_of_plasmon_and_onset": "along c", "lowest_plasmon_eV": 16.6, "interband_onset_eV": null, "reflectance_percent": {"450 nm": 52, "550 nm": 58, "633 nm": 56, "650 nm": 55}, "permittivity_at_633_nm": {"ε1": 17, "ε2": 31}, "interband_ε2": {"0.5 eV": 37, "0.75 eV": 26, "1 eV": 21, "1.25 eV": 24, "1.5 eV": 24, "2 eV": 32, "3 eV": 20, "5 eV": 9.6}, "colour_CIELAB": {"L*": 80, "a*": -1, "b*": 4, "C*": 5}, "sunlight_absorbed_by_an_opaque_piece_percent": 46, "daylight_through_a_10_nm_film_percent": 15, "width_of_hyperbolic_range_eV": 0.0, "absorption_of_a_small_sphere_in_water_um2_per_um3": {"400 to 700 nm": 9.8, "700 to 1350 nm": 3.4}, "mean_interband_ε2_from_800_to_2500_nm": 25}, "structure": {"cell": {"a": 7.18, "c": 2.936}, "sites": [["Ti", "3f", 0.2672, 0, 0], ["Mn", "1b", 0, 0, 0.5], ["Rh", "2c", "1/3", "2/3", 0], ["Al", "3g", 0.6204, 0, 0.5]], "relaxed_in": "r²SCAN", "starting_structure": "a calculated one from the Alexandria database"}, "ground_state": {"method": "r²SCAN", "program": "dft", "energy_above_hull_meV_per_atom": 74, "magnetic_order": "none"}, "notes_on_the_results": {"notes": ["The free electrons' plasma energy is 2.64 eV (2.4 across c and 3.1 along c). The plasmon is given for light polarised along c, where the crystal conducts best. That polarisation's ε₁ first rises through zero at 0.61 eV, but with an ε₂ of 15 that is too damped to count as a plasmon. The lowest zero that is sharp, or has little loss, is the plasmon at 16.60 eV.", "Up to 8 eV, the mean ε₂ of the transitions between bands has a local peak of 33 at 2.1 eV. For light polarised along c, the ε₂ of the transitions between bands is already over 1 at 0.3 eV, the lowest energy that is looked at, so no onset is given. A clear window, in which it stays under 1 just above the plasmon, is looked for only where the plasmon lies under 5 eV.", "The absorption of a small sphere of it in water has no strong, clear peak between 0.5 and 5 eV, but rises to 56 μm² per μm³ by 5 eV. The sphere's plasmon needs ε₁ near −3.5 and a small ε₂.", "From 2.47 eV to 3.25 eV, ε₁ is negative for one polarisation and positive for another, and that is the widest of several such stretches. But to count as hyperbolic it has to be larger in size than ε₂ in both, and no such range is 0.05 eV wide. Within that stretch it comes nearest at 3.00 eV, where ε is 6.7 + 22i across c and −5.1 + 18i along c."]}, "run_times": {"this_property": ["r²SCAN single point with independent-particle optics (9 atoms, 540 k-points, 120 bands, k·p interpolation between the k-points): 1.7 min on 4 vCPUs (AMD EPYC)."]}}